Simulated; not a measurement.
{"formula": "Sc3Ru3GeAs2", "space_group": "P-62m", "property": "Bader charges", "method": {"name": "r²SCAN, with Bader's analysis of the density", "program": "our DFT code", "known_error": "In our tests on over 100 crystals, our DFT code's and VASP's mean charges of an element differed by 0.01 e in the median, and by about 0.3 e at most, in perchlorates, where our DFT code's match a calculation with all the electrons."}, "notes": ["A Bader charge is not an oxidation state: in a salt it's usually smaller, and in an alloy it also counts how the atoms share the space.", "Our own script averages the atoms' charges, and gives any maximum of the density on a bond between two like atoms of a non-metal or metalloid to those atoms.", "Electrons between the atoms, as in an electride, count as an atom's unless the density has a maximum there."], "structure": {"cell": {"a": 6.745, "c": 3.688}, "sites": [["Sc", "3f", 0.4081, 0, 0], ["Ru", "3g", 0.754, 0, 0.5], ["Ge", "1a", 0, 0, 0], ["As", "2d", "1/3", "2/3", 0.5]], "relaxed_in": "r²SCAN", "starting_structure": "a calculated one from the Open Quantum Materials Database"}, "values": {"mean_charges_e": {"Sc": 1.61, "Ru": -0.7, "Ge": -0.16, "As": -1.29}, "mean_basin_volumes_Å3": {"Sc": 10.3, "Ru": 19.2, "Ge": 14.1, "As": 21.3}}, "ground_state": {"method": "r²SCAN", "program": "our DFT code", "energy_above_hull_meV_per_atom": 0, "magnetic_order": "none"}, "run_times": {"this_property": ["Our DFT code, r²SCAN single point with Bader charges (9 atoms, 896 k-points): 42 s on 4 vCPUs (AMD EPYC)."]}}